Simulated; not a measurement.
{"formula": "LiPdCd2", "space_group": "Fm-3m", "property": "plasma frequency and Fermi velocity", "method": {"name": "r²SCAN", "program": "Our DFT code and BoltzTraP2 26.3.1", "known_error": "In our tests on 28 metals, its plasma frequencies missed the measured ones by 13% in the median and were mostly too high, most of all in the magnets Fe and FeSn, at 1.7 and 2.6 times the measured."}, "notes": ["BoltzTraP2 interpolated the bands from 104 irreducible k-points. The sums over the Fermi surface are at 300 K, without spin–orbit coupling. The plasma frequency is Drude's, unscreened. All electrons are taken to have one mean free path λ, which isn't calculated. Correlations that make electrons heavier are left out."], "values": {"plasma_frequency_eV": 8.06, "rms_fermi_velocity_1e5_m_per_s": 11.6, "resistivity_times_mean_free_path_1e-16_ohm_m2": 9.03}, "structure": {"cell": {"a": 6.485}, "sites": [["Li", "4a", 0, 0, 0], ["Pd", "4b", 0.5, 0.5, 0.5], ["Cd", "8c", 0.25, 0.25, 0.25]], "relaxed_in": "r²SCAN", "starting_structure": "a calculated one from the Materials Project"}, "ground_state": {"method": "r²SCAN", "program": "our DFT code", "energy_above_hull_meV_per_atom": 0, "magnetic_order": "none"}, "repeats": [{"of": "a sum over the Fermi surface", "report": ["Fermi surface at 300 K, on the structure that our DFT code relaxed, by BoltzTraP2 on VASP's bands in r²SCAN without spin–orbit coupling.", "The plasma frequency is 8.06 eV in all directions. The root-mean-square velocity is 11.6 × 10⁵ m/s. On its own k-mesh and at 300 K, this sum has 0.31 states per eV and atom at the Fermi level.", "With one mean free path for all electrons, the resistivity times that path is 9.02 × 10⁻¹⁶ Ω m² in all directions.", "Each run chooses its own uniform k-mesh, which here has 2,744 points, so part of any difference from another run may be the mesh's."], "run_times": {"this_calculation": ["BoltzTraP2, band interpolation and Boltzmann transport, 2 runs (4 atoms, 3 bands): 5 s (47 irreducible k-points) and 5 s (104 irreducible k-points) on 4 vCPUs (AMD EPYC)."]}}], "notes_on_the_results": {"notes": ["On their own k-mesh, these sums have 0.31 states per eV and atom at the Fermi level."]}, "run_times": {"this_property": ["Our DFT code, r²SCAN single point with band energies, 3 runs (4 atoms, 9×9×9 k-mesh): from 3 s (bands at 47 k-points) to 6 s (bands at 320 k-points) on 4 vCPUs (AMD EPYC), summing to 13 s.", "BoltzTraP2, band interpolation and Boltzmann transport, 2 runs (4 atoms, 3 bands): 5 s (104 irreducible k-points) and 6 s (47 irreducible k-points) on 4 vCPUs (AMD EPYC).", "Together these used 96 vCPU-seconds."]}}